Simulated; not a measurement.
{"formula": "Ca2Pt4AuSi3", "space_group": "P-4m2", "property": "relaxed structure and formation energy", "method": {"name": "r²SCAN", "program": "our DFT code", "known_error": "On alloys and other crystals with few anions or none in our tests, it missed measured formation enthalpies by 0.05 eV per atom and volumes by 1.5% on average. Its competing phases and elements may have used any of our builds. Put on one zero, their energies agreed within 0.13 meV per atom in nine of ten, but about one magnetic run in fifty ended in another state."}, "notes": ["A learned potential took the relaxation's first steps, and DFT finished it. No distortion of lower symmetry was looked for, except any that an order of spins or orbitals brings, so the crystal may be unstable against one.", "The values with spin–orbit coupling rest on a further run, with no atom moved. All the others leave it out. In our tests on six compounds, our DFT code and VASP differed by 0.01 eV per atom on average in the coupling's effect on the formation energy.", "The hull is built from a list of measured and predicted phases of these elements, in the same method. Most of those were relaxed by a learned potential and then loosely by DFT, which in a few left the potential's cell as it was.", "In our tests the cohesive energies of 22 transition metals missed by 0.4 eV per atom on average, and a compound carries its elements' errors in proportion.", "The states at the Fermi level are averaged over about 0.1 eV.", "A label such as Pt1 counts that element's sites, in the structure's order.", "The formation energy is relative to fcc Ca, fcc Pt, fcc Au and diamond Si.", "Our list of phases has no other structure of this formula, so none was compared."], "structure": {"cell": {"a": 4.174, "c": 10.424}, "sites": [["Ca", "2g", 0, 0.5, 0.2546], ["Pt", "1a", 0, 0, 0], ["Pt", "1b", 0.5, 0.5, 0], ["Pt", "2g", 0, 0.5, 0.6568], ["Au", "1c", 0.5, 0.5, 0.5], ["Si", "1d", 0, 0, 0.5], ["Si", "2g", 0, 0.5, 0.8768]], "relaxed_in": "r²SCAN", "before_relaxation": {"source": "a calculated one from the Alexandria database", "space_group": "P-4m2", "cell": {"a": 4.188, "c": 10.578}, "sites": [["Ca", "2g", 0, 0.5, 0.2549], ["Pt", "1a", 0, 0, 0], ["Pt", "1b", 0.5, 0.5, 0], ["Pt", "2g", 0, 0.5, 0.6594], ["Au", "1c", 0.5, 0.5, 0.5], ["Si", "1d", 0, 0, 0.5], ["Si", "2g", 0, 0.5, 0.8772]]}}, "values": {"formation_energy_eV_per_atom": -0.873, "energy_above_hull_meV_per_atom": 88, "cohesive_energy_eV_per_atom": 5.3, "band_gap_eV": 0.0, "states_at_fermi_level_per_eV_per_atom": 0.49, "unenhanced_sommerfeld_coefficient_mJ_per_K2_per_mol_of_atoms": 1.16, "density_g_per_cm3": 10.44, "volume_Å3_per_atom": 18.17, "magnetic_order": "none", "formation_energy_with_spin_orbit_eV_per_atom": -0.853, "band_gap_with_spin_orbit_eV": 0.0, "states_at_fermi_level_with_spin_orbit_per_eV_per_atom": 0.51, "dimensions_of_bonding": 3, "is_polar": false, "nearest_neighbours_Å": {"Pt–Si": 2.29, "Pt–Au": 2.65, "Ca–Pt": 3.09}, "neighbours": {"Ca": "8 Pt (4 at 3.09 and 4 at 3.38 Å), 6 Si (4 at 3.25 and 2 at 3.30 Å) and 2 Au at 3.30 Å [1 more Si at 3.94 Å]", "Pt1 and Pt2": "4 Si at 2.45 Å, 4 Pt at 2.95 Å and 4 Ca at 3.38 Å", "Pt3": "3 Si (1 at 2.29 and 2 at 2.65 Å), 2 Au at 2.65 Å and 4 Ca at 3.09 Å", "Au": "4 Pt at 2.65 Å, 4 Si at 2.95 Å and 4 Ca at 3.30 Å [distorted cuboctahedron]", "Si1": "4 Pt at 2.65 Å, 4 Au at 2.95 Å and 4 Ca at 3.30 Å [cuboctahedron]", "Si2": "5 Pt (1 at 2.29 and 4 at 2.45 Å) and 4 Ca at 3.25 Å"}, "shortest_distances_of_other_pairs_Å": {"Si–Si": 3.91}, "lowest_mixture_of_other_formulas": [{"formula": "CaPt3Si2", "space_group": "C2/m", "share_of_atoms": 0.6, "formation_energy_eV_per_atom": -0.988, "structure_is_by_analogy": true}, {"formula": "CaPt2Si2", "space_group": "P4/nmm", "share_of_atoms": 0.25, "formation_energy_eV_per_atom": -1.013, "structure_is_by_analogy": true}, {"formula": "CaAu2", "space_group": "Imma", "share_of_atoms": 0.15, "formation_energy_eV_per_atom": -0.763, "structure_is_from": "the Materials Project"}], "energy_above_that_mixture_meV_per_atom": 88}, "notes_on_the_results": {"notes": ["No lower state came from starting with parallel or opposed spins."]}, "run_times": {"relaxation_and_ground_state": ["The learned potential PET-MAD, first guess at the structure, which DFT may not use (10 atoms): 11 s on 4 vCPUs (AMD EPYC).", "Our DFT code, r²SCAN single point, 9 runs (10 atoms): from 9 s (256 k-points, light settings) to 26 s (486 k-points) on 4 vCPUs (AMD EPYC), summing to 2.4 min.", "Our DFT code, r²SCAN single point, 3 runs (20 atoms, spin-polarised, light settings): from 11 s (98 k-points) to 30 s (128 k-points) on 16 vCPUs (AMD EPYC), summing to 68 s.", "Our DFT code, r²SCAN relaxation (10 atoms, 200 k-points, 5 steps): 29 s on 4 vCPUs (AMD EPYC).", "Our DFT code, r²SCAN relaxation (10 atoms, 486 k-points, 4 steps): 15 s on 16 vCPUs (AMD EPYC).", "Our DFT code, r²SCAN single point with band energies (10 atoms, 256 k-points, bands at 126 k-points): 14 s on 16 vCPUs (AMD EPYC).", "Our DFT code, r²SCAN single point with density of states (10 atoms, 147 k-points, 1,176-point k-mesh for the density of states): 22 s on 4 vCPUs (AMD EPYC).", "Our DFT code, r²SCAN+SOC single point with density of states (10 atoms, 147 k-points, 1,176-point k-mesh for the density of states): 38 s on 16 vCPUs (AMD EPYC).", "Together these used 50 vCPU-minutes."]}}